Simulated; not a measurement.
{"formula": "C22H38F6MnN8O4P", "space_group": "P-1", "property": "effective masses", "method": {"name": "r²SCAN+rVV10 without spin–orbit coupling or phonons, as the bare bands' conductivity masses, averaged over each edge's carriers at 300 K", "program": "The DFT code and BoltzTraP2 26.3.1"}, "notes": ["A carrier's mass is the harmonic mean over directions.", "The distance to the next band is the least at one k-point, among the states within 0.1 eV of the edge.", "A density-of-states mass is that of one band with both spins which would hold as many carriers.", "The moments are held in their order, which a real crystal may have lost at 300 K. Another order, even of nearly the same energy, can halve or double a heavy mass.", "Values are capped at 50 mₑ. A heavier mass is only rough, and the interpolation's noise can make it far too light.", "Coordinates of k are in the reciprocal axes of the conventional cell.", "The remaining notes are on the crystal's structure and ground state.", "Without a U, the gap in r²SCAN+rVV10 of a compound with moments on an open d shell can be several times too narrow.", "r²SCAN+rVV10 can choose the wrong magnetic order, or give one to a crystal that really has none."], "caution": "Some of these results are doubtful; see the notes after them.", "structure": {"cell": {"a": 7.18, "b": 7.731, "c": 13.219, "alpha": 76.33, "beta": 77.8, "gamma": 81.37}, "sites": [["N", "2i", 0.1434, 0.784, 0.1755], ["N", "2i", 0.2119, 0.1157, 0.0253], ["N", "2i", 0.337, 0.8317, 0.2721], ["N", "2i", 0.4624, 0.136, 0.0975], ["H", "2i", 0.0311, 0.1026, 0.6339], ["H", "2i", 0.0377, 0.2957, 0.5319], ["H", "2i", 0.0504, 0.8063, 0.7741], ["H", "2i", 0.0765, 0.5355, 0.6302], ["H", "2i", 0.1103, 0.4743, 0.7624], ["H", "2i", 0.1212, 0.862, 0.4605], ["H", "2i", 0.1713, 0.3136, 0.6817], ["H", "2i", 0.1333, 0.6637, 0.8862], ["H", "2i", 0.2164, 0.4442, 0.1564], ["H", "2i", 0.2489, 0.3413, 0.8975], ["H", "2i", 0.2528, 0.4462, 0.4568], ["H", "2i", 0.2626, 0.3485, 0.2855], ["H", "2i", 0.2981, 0.7359, 0.766], ["H", "2i", 0.3248, 0.9176, 0.8652], ["H", "2i", 0.3858, 0.9202, 0.3035], ["H", "2i", 0.414, 0.5013, 0.1979], ["H", "2i", 0.3784, 0.6173, 0.4694], ["H", "2i", 0.463, 0.5018, 0.3653], ["H", "2i", 0.4381, 0.6362, 0.0149], ["Mn", "1a", 0, 0, 0], ["C", "2i", 0.0692, 0.4261, 0.7], ["C", "2i", 0.0571, 0.7968, 0.4137], ["C", "2i", 0.1348, 0.6234, 0.2638], ["C", "2i", 0.1674, 0.7749, 0.8186], ["C", "2i", 0.2149, 0.697, 0.3451], ["C", "2i", 0.2671, 0.8896, 0.1822], ["C", "2i", 0.2658, 0.47, 0.2235], ["C", "2i", 0.3005, 0.2599, 0.9662], ["C", "2i", 0.315, 0.0452, 0.1031], ["C", "2i", 0.3348, 0.5569, 0.4128], ["C", "2i", 0.4549, 0.2708, 0.0109], ["P", "1f", 0.5, 0, 0.5], ["O", "2i", 0.0848, 0.7798, 0.0861], ["O", "2i", 0.1891, 0.9306, 0.8533], ["F", "2i", 0.3499, 0.0904, 0.421], ["F", "2i", 0.3496, 0.8607, 0.5671], ["F", "2i", 0.4081, 0.1385, 0.5762]], "relaxed_in": "r²SCAN+rVV10", "starting_structure": "a measured one from the Crystallography Open Database"}, "values": {"electron_mass_mₑ": 41, "electron_masses_by_direction_mₑ": {"at 21° from [110]": 19, "at 17° from [1−10]": "over 50", "at 2° from the normal to the ab plane": "over 50"}, "electron_density_of_states_mass_mₑ": 7.0, "effective_density_of_conduction_states_at_300_K_per_cm3": 4.6e+20, "conduction_bottom_at": "zone-boundary point k = (0.5, 0, 0.5)", "distance_to_the_next_conduction_band_of_its_spin_eV": 0.83, "distance_to_the_conduction_bottom_of_the_other_spin_eV": 0.31, "hole_mass_mₑ": 46, "hole_masses_by_direction_mₑ": {"at 3° from a": 16, "at 11° from b": "over 50", "normal to the ab plane": "over 50"}, "hole_density_of_states_mass_mₑ": 9.1, "effective_density_of_valence_states_at_300_K_per_cm3": 6.9e+20, "valence_top_at": "zone-boundary point k = (0, 0.5, 0.5)", "distance_to_the_next_valence_band_of_its_spin_eV": 0.31, "distance_to_the_valence_top_of_the_other_spin_eV": 0.33}, "ground_state": {"method": "r²SCAN+rVV10", "program": "dft", "energy_above_hull_meV_per_atom": 227, "magnetic_order": "ferromagnetic", "kind_of_order_is_decided_in_this_method": false}, "notes_on_the_results": {"notes": ["Electrons, whose edge lies at the zone-boundary point k = (0.5, 0, 0.5): 18.9 mₑ at 21° from [110], 52 at 17° from [1−10] and 1000 at 2° from the normal to the ab plane, with a harmonic mean of 41.0. Their density-of-states mass, that of one band with both spins which would hold as many carriers as all their valleys do, is 7.00 mₑ. At the edge's own wavevector, the next band of its spin lies 0.94 eV higher. Among the states within 0.1 eV of the edge, that vertical distance falls to about 0.83 eV. The other spin's edge lies about 0.31 eV higher.", "Holes, whose edge lies at the zone-boundary point k = (0, 0.5, 0.5): 16.2 mₑ at 3° from a, 240 at 11° from b and 7600 normal to the ab plane, with a harmonic mean of 45.5. Their density-of-states mass, that of one band with both spins which would hold as many carriers as all their valleys do, is 9.12 mₑ. At the edge's own wavevector, the next band of its spin lies 0.36 eV lower. Among the states within 0.1 eV of the edge, that vertical distance falls to about 0.31 eV. The other spin's edge lies about 0.33 eV lower.", "HSE06 puts the valence top at zone-boundary point k = (0.5, 0.5, 0), so the holes' masses may differ from these.", "The gap of these bands, 1.73 eV, is well under HSE06's, 3.08, but HSE06 can overstate the gaps of such compounds, so either may be the nearer.", "The remaining notes are on the crystal's structure and ground state.", "Its volume ends 8% smaller than in the measured structure from which it began. The calculation leaves out thermal and zero-point expansion.", "The magnetic order is undecided, since the lowest states are too close to rank with confidence. The spins lie 7.2 Å or more apart and hardly couple, so they would be paramagnetic at all but the lowest temperatures."], "on_the_method": {"known_error": "We have no test on magnets or on crystals of molecules or on bands as narrow as its electrons' and holes', whose masses depend strongly on the functional, and whose real carriers often hop as small polarons."}}, "run_times": {"this_property": ["r²SCAN+rVV10 single point with band energies, 5 runs (80 atoms, 72 k-points, spin-polarised): from 37 s (bands at 1 k-point) to 4.3 min (bands at 320 k-points) on 16 vCPUs, summing to 9.6 min.", "BoltzTraP2, band interpolation and Boltzmann transport (80 atoms, 6 bands, 46 irreducible k-points): 3 s on 4 vCPUs (AMD EPYC).", "Together these used 2.6 vCPU-hours."]}}